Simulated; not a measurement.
{"formula": "Na2InF5", "space_group": "Cmcm", "property": "elastic stiffness", "method": {"name": "r²SCAN, from the stresses under strains of about 1% with the atoms relaxed, at 0 K", "program": "dft", "known_error": "In our tests of r²SCAN on semiconductors and insulators without moments, the bulk modulus was typically 6% from the measured one (167 crystals), and the shear modulus 4%, mostly too high (57)."}, "notes": ["The constants are the independent ones, in Voigt's notation, with x along a and y in the plane of a and b.", "The first three moduli are a polycrystal's, as Hill's means of Reuss's and Voigt's bounds, and they give the sound speeds and the Debye temperature. The hydrostatic bulk modulus is a single crystal's, in the limit of zero pressure. The minimum conductivity is Cahill's estimate of what vibrations alone would carry in the same solid fully disordered, at high temperature, and isn't the crystal's.", "An elastically stable crystal can still have unstable vibrations.", "The remaining notes are on the crystal's structure and ground state.", "The gap of a halide in r²SCAN is typically 25 to 35% too narrow, by our tests."], "caution": "Some of these results are doubtful; see the notes after them.", "structure": {"cell": {"a": 4.175, "b": 11.259, "c": 10.963}, "sites": [["Na", "8f", 0, 0.1404, 0.0621], ["In", "4c", 0, 0.8248, 0.25], ["F", "4c", 0, 0.284, 0.25], ["F", "8f", 0, 0.0466, 0.62], ["F", "8f", 0, 0.2903, 0.6009]], "relaxed_in": "r²SCAN", "starting_structure": "a calculated one from the Open Quantum Materials Database"}, "values": {"bulk_modulus_GPa": 40.7, "shear_modulus_GPa": 13.8, "young_modulus_GPa": 37.3, "poisson_ratio": 0.35, "elastically_stable": true, "elastic_constants_GPa": {"C11": 103, "C12": 27.4, "C13": 26.9, "C22": 55.0, "C23": 22.2, "C33": 68.3, "C44": 17.4, "C55": 15.4, "C66": 3.7}, "density_g_per_cm3": 3.3, "hydrostatic_bulk_modulus_GPa": 39.1, "bulk_modulus_bounds_GPa": [39.1, 42.2], "shear_modulus_bounds_GPa": [10.4, 17.3], "universal_anisotropy_index": 3.4, "bulk_over_shear_modulus": 2.94, "young_moduli_along_x_y_z_GPa": [85.4, 44.0, 56.5], "linear_compressibilities_along_x_y_z_per_TPa": [4.01, 12.6, 8.98], "longitudinal_sound_speed_km_per_s": 4.23, "transverse_sound_speed_km_per_s": 2.05, "mean_sound_speed_km_per_s": 2.3, "debye_temperature_K": 271, "minimum_lattice_thermal_conductivity_W_per_m_K": 0.73}, "ground_state": {"method": "r²SCAN", "program": "dft", "energy_above_hull_meV_per_atom": 27, "magnetic_order": "none"}, "notes_on_the_results": {"notes": ["The crystal is so anisotropic that its polycrystal's shear modulus, and what follows from that, is only a rough guide."]}, "run_times": {"this_property": ["r²SCAN relaxation in a fixed cell for the elastic constants, 7 runs (16 atoms, 80 k-points): from 5 s (2 steps) to 9 s (4 steps) on 16 vCPUs (AMD EPYC), summing to 49 s."]}}